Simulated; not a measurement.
{"formula": "Ag3Bi3SnS8", "space_group": "R-3m", "property": "lattice thermal conductivity", "of": {"temperature_K": 600}, "method": {"name": "the phonons' Boltzmann equation with three-phonon, four-phonon and isotope scattering, and wave-like tunnelling between branches, on forces from r²SCAN", "program": "The DFT code, phono3py 4.13 and FourPhonon 1.3, with our own scripts for the force constants", "known_error": "In our tests near 300 K, some in PBEsol, crystals that were too anharmonic for this method or had imaginary modes came out at 0.3 to 4 times the measured value."}, "notes": ["The crystal is taken as perfectly ordered, and any mixing of its elements on one kind of site, as in a solid solution, would usually lower the conductivity, and greatly if their masses differ widely.", "An element's sites are numbered in the order in which the structure lists them.", "Wavevectors q are in the reciprocal axes of the conventional cell.", "The vibrations are calculated without spin–orbit coupling, which can shift them with such heavy atoms.", "The remaining notes are on the crystal's structure and ground state.", "r²SCAN puts Cu's and Ag's filled d levels too high, so such a compound's gap is typically 0.6 to 1.1 eV too narrow, and can close.", "With spin–orbit coupling a gap in r²SCAN is usually too narrow, so it needn't be nearer the real one than the gap without."], "caution": "Some of these results are doubtful; see the notes after them.", "structure": {"cell": {"a": 7.962, "c": 19.09}, "sites": [["Ag", "9d", 0.5, 0, 0.5], ["Bi", "9e", 0.5, 0, 0], ["Sn", "3a", 0, 0, 0], ["S", "6c", 0, 0, 0.2481], ["S", "18h", 0.1522, 0.8478, 0.0801]], "relaxed_in": "r²SCAN", "starting_structure": "a calculated one from the Alexandria database"}, "values": {"conductivity_W_per_m_K": null}, "ground_state": {"method": "r²SCAN", "program": "dft", "energy_above_hull_meV_per_atom": 8, "magnetic_order": "none"}, "notes_on_the_results": {"notes": ["The conductivity isn't settled, since in displacements as large as thermal motion's at 600 K the cubic forces are 30.2% of the harmonic ones, and we trust force constants of the lattice at rest only up to 30%. The fitted force constants give no imaginary phonon.", "Its phonons' widths are on average 27.9% of their frequencies, counting none as over 100%, where we trust this perturbation theory only up to 8%. The solution itself came to 0.65 W/(m K), as a mean over directions. That and the figures below may be far off, and count as no values. In our tests, crystals that were too anharmonic mostly came out at 0.4 to 0.9 times their measured conductivities, but CuI at 4 times. The force constants were fitted to the forces in 84 randomly displaced supercells, with Born charges found by perturbation theory with r²SCAN.", "By direction, the solution came to 0.75 W/(m K) in the plane of a and b, and 0.46 along c.", "The heat capacity is 1.76 MJ/(m³ K). In displacements as large as classical thermal motion's, the cubic forces are 30% of the harmonic ones. The strongest bonds set that figure, which says little of a loosely held atom. Over all the modes, most of which carry little heat, the phonons' widths are on average 27.9% of their frequencies. Four-phonon collisions make 29% of the scattering of those that carry the heat.", "Half of the heat is carried by phonons below 57 cm⁻¹, and nine tenths below 188, in a spectrum that reaches 282. Half is carried by free paths of over 0.44 nm, in modes that hold 5.7% of the heat capacity. Half is carried by phonons that are faster than 1.8 km/s, and half by those that live longer than 0.39 ps. These medians follow whichever modes still carry the heat, so more scattering can raise them.", "By frequency, in steps of 25 cm⁻¹ from zero, the shares of the heat are 22, 25, 7, 6, 9, 8, 8, 7 and 4%, with 4% above 225. By branch, counted from the lowest at each wavevector, the first 6 carry 12, 17, 13, 2, 2 and 2%, and the other 39 together 52%.", "These are the 8 modes with the largest shares of the heat on this mesh of 441 wavevectors, each with its number of equivalent wavevectors, its frequency, speed and lifetime, and their joint share: branch 3 at q = (1/7, 0, 0), ×6, 27 cm⁻¹, 3.8 km/s, 1.9 ps, 4.8%; branch 2 at q = (1/7, 0, 0), ×6, 14 cm⁻¹, 2.0 km/s, 6.7 ps, 4.6%; branch 1 at q = (0, 1/7, 1/3), ×6, 16 cm⁻¹, 1.7 km/s, 7.3 ps, 3.1%; branch 3 at q = (1/7, 0, 1/3), ×6, 32 cm⁻¹, 3.3 km/s, 1.8 ps, 3.0%; branch 2 at q = (0, 1/7, 1/3), ×6, 16 cm⁻¹, 1.6 km/s, 7.7 ps, 3.0%; branch 3 at q = (0, 0, 1/3), ×2, 20 cm⁻¹, 3.3 km/s, 4.7 ps, 2.6%; branch 1 at q = (1/7, 0, 1/3), ×6, 16 cm⁻¹, 1.7 km/s, 3.2 ps, 1.4%; branch 3 at q = (0, 1/7, 1/3), ×6, 32 cm⁻¹, 3.6 km/s, 0.74 ps, 1.4%. The modes nearest Γ also stand for the longer waves that the mesh misses, so their shares, and those of the lowest frequencies, depend on the mesh. The four-phonon rates are sampled at random, so the lifetime and share of a mode that is scattered mostly that way can be far off.", "It would be 12% higher without four-phonon scattering, the same with one isotope of each element, and the same by relaxation times. Tunnelling between modes gives 73% of it, or 0.48 W/(m K), which is left out of the shares of the heat above. Our own correction for the longest sound waves, which phono3py's mesh samples poorly, gives 3% of the conductivity. In grains of 100 nm, whose walls scatter every phonon, it is 0.65 W/(m K), or 100% as much. That includes 0.48 W/(m K) of tunnelling, which was calculated again with the walls' scattering added to the modes' widths. Of the heat in those grains, tunnelling aside, half is carried below 66 cm⁻¹ and nine tenths below 192, and the lowest three branches carry 40%. With tunnelling, the conductivity within such a grain is 0.74 W/(m K) along a, 0.74 along b and 0.46 along c. Tunnelling isn't calculated again for the mean values without four-phonon scattering and with one isotope of each element, but is held at 0.48 W/(m K).", "By the fitted force constants, the lowest optical mode at Γ is 39 cm⁻¹, moving the atoms mostly perpendicular to c, with 56% of its kinetic energy on Ag and 43% on Bi; and the lowest mode of the waves that double the cell, at q = (0, 0, 3/2), is 28 cm⁻¹, moving the atoms mostly perpendicular to c, with 57% of its kinetic energy on Bi, 29% on S (20% on S2) and 14% on Sn. Under 40 cm⁻¹ the fit can be off by tens of cm⁻¹, and can hide a weak instability. A mode can be low because its atoms are heavy, so these shares needn't show which atom is held most loosely.", "At 600 K its phonons are strongly damped. Heat then also shifts their frequencies, which is left out, and can change the value by a third or more.", "A separate calculation of its harmonic spectrum, by frozen waves, found no imaginary mode at its own wavevectors."]}, "run_times": {"this_property": ["Drawing of randomly displaced supercells: 1 s on 4 vCPUs (AMD EPYC).", "r²SCAN single point, 88 runs: from 7 s (45 atoms, 6 k-points) to 37 s (75 atoms, 6 k-points) on 16 vCPUs, summing to 27 min.", "r²SCAN DFPT permittivity and Born charges with their ground state (15 atoms, 4×4×4 k-mesh, further k-points of its own for the field's response): 51 s on 16 vCPUs (AMD EPYC).", "phono3py and FourPhonon, phonon Boltzmann transport with three-phonon scattering and randomly sampled four-phonon processes, after a fit of force constants to given forces (15 atoms, 441 three-phonon q-points): 3.4 min on 16 vCPUs (AMD EPYC).", "Together these used 8.4 vCPU-hours."]}}